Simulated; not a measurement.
{"material": "amorphous Ca₀.₈Ta₀.₂O₁.₁₁N₀.₁₂ on GaN", "family": "amorphous insulators on GaN and silicon carbide", "design": {"channel": "GaN", "host": "Ca", "guest": "Ta", "share": 0.2, "nitrogen": 0.1}, "what": "one periodic stack of amorphous Ca₀.₈Ta₀.₂O₁.₁₁N₀.₁₂ and GaN(0001), with two interfaces", "formula": "Ca40Ga120Ta10H18N126O65", "method": "Quenched from the melt with the learned potential PET-MAD, and partly relaxed in r²SCAN with the channel's inner planes held. The barriers use this stack's line-up, HSE06 edges for the channel, and dielectric-dependent PBE0 edges for the vibrating glass. The channel is two mirrored halves, whose backs are capped with hydrogen and face each other across a gap.", "check_against_measurements": {"summary": "Barriers for holes were compared with 18 photoemission values from three groups, mostly of simple oxides on GaN. A change of insulator within one group's values was 0.63 eV off, against 1.03 eV for predicting no change, but among the metal oxides alone it was hardly better than predicting no change. Barriers for electrons failed the same check (1.6 eV off, no better than no change), and oxynitrides, the interface's own dipole and the other properties are unchecked.", "properties": {"barrier for holes": {"bar": "missed, with an error in a change of 0.63 eV, where 0.5 was allowed and predicting no change gives 1.03", "least_change_taken_as_resolved": "0.65 eV"}}, "failed": {"barrier for electrons": "an error in a change of 1.63 eV, against a bar of 0.50 and 1.60 for predicting no change"}}, "known_limit": "Against 12 measured cases on GaN and SiC, ten of this method's conduction edges were within about 0.8 eV, as often high as low. MgO's was about 3 eV too low, and that of an oxide of Al and Ti 1.5 eV too high. So a change in the barrier for electrons between insulators was no better than predicting none.", "caveats": ["By our own rule, a cell is partly crystallised if its cations' strongest Bragg peak is over half a perfect crystal's. Glassy ones have 0.15 to 0.4 of it, and some lie between.", "The hybrid's gaps of these glasses can miss those of real films by about 2 eV either way. Silica's is 9.9 eV against a measured 8.9 (Afanas'ev and Stesmans, 2000), and MgO's barriers on GaN are 2.3 eV for holes and 0.1 for electrons, against a measured 1.2 and 2.8 (Supardan and colleagues, 2019)."], "quench_ps": 13.8, "partly_crystallised": false, "strongest_bragg_peak_of_the_cations": 0.232, "barriers_ev": {"electrons": 1.257, "holes": 0.299}, "r2scan_gap_at_one_k_point_ev": 2.275, "largest_force_left_ev_angstrom": 0.04, "structure_from_learned_potential": {"lattice_angstrom": [[9.567, 5.524, 0.0], [-9.567, 5.524, 0.0], [0.0, 0.0, 50.156]], "sites_fractional": [["Ga", 0.0026, 0.5042, 0.5588], ["Ga", 0.1685, 0.8375, 0.5584], ["Ga", 0.0039, 0.0044, 0.5631], ["Ga", 0.1657, 0.3388, 0.559], ["Ga", 0.3357, 0.6753, 0.56], ["Ga", 0.3369, 0.1758, 0.5602], ["Ga", 0.4978, 0.5001, 0.5502], ["Ga", 0.6636, 0.8344, 0.5597], ["Ga", 0.4983, 0.005, 0.5599], ["Ga", 0.6715, 0.3389, 0.5606], ["Ga", 0.8407, 0.6723, 0.5609], ["Ga", 0.8323, 0.1689, 0.5608], ["N", 0.1689, 0.6703, 0.5459], ["N", 0.3333, 0.0074, 0.5464], ["N", 0.166, 0.1708, 0.5475], ["N", 0.3336, 0.5065, 0.5458], ["N", 0.5015, 0.8394, 0.5465], ["N", 0.5059, 0.3373, 0.5451], ["N", 0.6685, 0.6688, 0.5471], ["N", 0.8345, 0.9998, 0.5483], ["N", 0.6658, 0.1701, 0.5472], ["N", 0.8364, 0.5052, 0.5468], ["N", 0.0014, 0.8395, 0.5472], ["N", 0.9982, 0.3348, 0.5463], ["Ga", 0.1666, 0.667, 0.5075], ["Ga", 0.3335, 0.0009, 0.5078], ["Ga", 0.166, 0.1662, 0.5085], ["Ga", 0.3306, 0.5007, 0.5065], ["Ga", 0.5002, 0.8345, 0.5078], ["Ga", 0.5008, 0.3309, 0.5065], ["Ga", 0.6699, 0.6696, 0.507], ["Ga", 0.8347, 0.0007, 0.5088], ["Ga", 0.6667, 0.1669, 0.5082], ["Ga", 0.8336, 0.5005, 0.508], ["Ga", 0.0004, 0.835, 0.5082], ["Ga", 0.9989, 0.333, 0.5077], ["N", 0.0, 0.5, 0.4949], ["N", 0.1667, 0.8333, 0.4949], ["N", 0.0, 0.0, 0.4949], ["N", 0.1667, 0.3333, 0.4949], ["N", 0.3333, 0.6667, 0.4949], ["N", 0.3333, 0.1667, 0.4949], ["N", 0.5, 0.5, 0.4949], ["N", 0.6667, 0.8333, 0.4949], ["N", 0.5, 0.0, 0.4949], ["N", 0.6667, 0.3333, 0.4949], ["N", 0.8333, 0.6667, 0.4949], ["N", 0.8333, 0.1667, 0.4949], ["Ga", 0.0, 0.5, 0.4558], ["Ga", 0.1667, 0.8333, 0.4558], ["Ga", 0.0, 0.0, 0.4558], ["Ga", 0.1667, 0.3333, 0.4558], ["Ga", 0.3333, 0.6667, 0.4558], ["Ga", 0.3333, 0.1667, 0.4558], ["Ga", 0.5, 0.5, 0.4558], ["Ga", 0.6667, 0.8333, 0.4558], ["Ga", 0.5, 0.0, 0.4558], ["Ga", 0.6667, 0.3333, 0.4558], ["Ga", 0.8333, 0.6667, 0.4558], ["Ga", 0.8333, 0.1667, 0.4558], ["N", 0.1667, 0.6667, 0.4431], ["N", 0.3333, 1.0, 0.4431], ["N", 0.1667, 0.1667, 0.4431], ["N", 0.3333, 0.5, 0.4431], ["N", 0.5, 0.8333, 0.4431], ["N", 0.5, 0.3333, 0.4431], ["N", 0.6667, 0.6667, 0.4431], ["N", 0.8333, 1.0, 0.4431], ["N", 0.6667, 0.1667, 0.4431], ["N", 0.8333, 0.5, 0.4431], ["N", 0.0, 0.8333, 0.4431], ["N", 1.0, 0.3333, 0.4431], ["Ga", 0.1667, 0.6667, 0.4041], ["Ga", 0.3333, 1.0, 0.4041], ["Ga", 0.1667, 0.1667, 0.4041], ["Ga", 0.3333, 0.5, 0.4041], ["Ga", 0.5, 0.8333, 0.4041], ["Ga", 0.5, 0.3333, 0.4041], ["Ga", 0.6667, 0.6667, 0.4041], ["Ga", 0.8333, 1.0, 0.4041], ["Ga", 0.6667, 0.1667, 0.4041], ["Ga", 0.8333, 0.5, 0.4041], ["Ga", 0.0, 0.8333, 0.4041], ["Ga", 1.0, 0.3333, 0.4041], ["N", 0.0, 0.5, 0.3913], ["N", 0.1667, 0.8333, 0.3913], ["N", 0.0, 0.0, 0.3913], ["N", 0.1667, 0.3333, 0.3913], ["N", 0.3333, 0.6667, 0.3913], ["N", 0.3333, 0.1667, 0.3913], ["N", 0.5, 0.5, 0.3913], ["N", 0.6667, 0.8333, 0.3913], ["N", 0.5, 0.0, 0.3913], ["N", 0.6667, 0.3333, 0.3913], ["N", 0.8333, 0.6667, 0.3913], ["N", 0.8333, 0.1667, 0.3913], ["Ga", 0.0, 0.5, 0.3523], ["Ga", 0.1667, 0.8333, 0.3523], ["Ga", 0.0, 0.0, 0.3523], ["Ga", 0.1667, 0.3333, 0.3523], ["Ga", 0.3333, 0.6667, 0.3523], ["Ga", 0.3333, 0.1667, 0.3523], ["Ga", 0.5, 0.5, 0.3523], ["Ga", 0.6667, 0.8333, 0.3523], ["Ga", 0.5, 0.0, 0.3523], ["Ga", 0.6667, 0.3333, 0.3523], ["Ga", 0.8333, 0.6667, 0.3523], ["Ga", 0.8333, 0.1667, 0.3523], ["N", 0.1667, 0.6667, 0.3395], ["N", 0.3333, 1.0, 0.3395], ["N", 0.1667, 0.1667, 0.3395], ["N", 0.3333, 0.5, 0.3395], ["N", 0.5, 0.8333, 0.3395], ["N", 0.5, 0.3333, 0.3395], ["N", 0.6667, 0.6667, 0.3395], ["N", 0.8333, 1.0, 0.3395], ["N", 0.6667, 0.1667, 0.3395], ["N", 0.8333, 0.5, 0.3395], ["N", 0.0, 0.8333, 0.3395], ["N", 1.0, 0.3333, 0.3395], ["H", 0.3333, 1.0, 0.3192], ["H", 0.1667, 0.1667, 0.3192], ["H", 0.3333, 0.5, 0.3192], ["H", 0.5, 0.8333, 0.3192], ["H", 0.6667, 0.6667, 0.3192], ["H", 0.6667, 0.1667, 0.3192], ["H", 0.8333, 0.5, 0.3192], ["H", 0.0, 0.8333, 0.3192], ["H", 1.0, 0.3333, 0.3192], ["Ga", 0.0047, 0.4995, 0.9961], ["Ga", 0.1726, 0.8364, 0.9979], ["Ga", 0.9782, 0.9833, 0.0021], ["Ga", 0.1627, 0.3193, 0.9981], ["Ga", 0.3372, 0.6648, 0.0072], ["Ga", 0.3309, 0.1567, 0.998], ["Ga", 0.5005, 0.5087, 0.0009], ["Ga", 0.687, 0.8327, 0.0003], ["Ga", 0.5069, 0.9917, 0.999], ["Ga", 0.6587, 0.3446, 0.9974], ["Ga", 0.8407, 0.6841, 0.001], ["Ga", 0.8327, 0.1775, 0.9995], ["N", 0.169, 0.6675, 0.0113], ["N", 0.3406, 0.9963, 0.0119], ["N", 0.1593, 0.1516, 0.0117], ["N", 0.3254, 0.4914, 0.0133], ["N", 0.5107, 0.8271, 0.0135], ["N", 0.4888, 0.3327, 0.0121], ["N", 0.6685, 0.6629, 0.015], ["N", 0.8292, 0.0111, 0.0147], ["N", 0.6619, 0.1736, 0.0112], ["N", 0.8384, 0.5069, 0.0099], ["N", 0.0108, 0.8348, 0.0145], ["N", 0.0052, 0.3374, 0.012], ["Ga", 0.1642, 0.6666, 0.0516], ["Ga", 0.3342, 0.9997, 0.051], ["Ga", 0.1662, 0.1645, 0.051], ["Ga", 0.332, 0.4965, 0.0525], ["Ga", 0.5034, 0.8348, 0.0526], ["Ga", 0.4986, 0.3325, 0.0511], ["Ga", 0.6667, 0.6661, 0.053], ["Ga", 0.8329, 0.0021, 0.0527], ["Ga", 0.6661, 0.1681, 0.0507], ["Ga", 0.834, 0.5005, 0.0503], ["Ga", 0.0018, 0.8335, 0.0526], ["Ga", 0.001, 0.334, 0.0509], ["N", 0.0, 0.5, 0.0645], ["N", 0.1667, 0.8333, 0.0645], ["N", 0.0, 0.0, 0.0645], ["N", 0.1667, 0.3333, 0.0645], ["N", 0.3333, 0.6667, 0.0645], ["N", 0.3333, 0.1667, 0.0645], ["N", 0.5, 0.5, 0.0645], ["N", 0.6667, 0.8333, 0.0645], ["N", 0.5, 0.0, 0.0645], ["N", 0.6667, 0.3333, 0.0645], ["N", 0.8333, 0.6667, 0.0645], ["N", 0.8333, 0.1667, 0.0645], ["Ga", 0.0, 0.5, 0.1036], ["Ga", 0.1667, 0.8333, 0.1036], ["Ga", 0.0, 0.0, 0.1036], ["Ga", 0.1667, 0.3333, 0.1036], ["Ga", 0.3333, 0.6667, 0.1036], ["Ga", 0.3333, 0.1667, 0.1036], ["Ga", 0.5, 0.5, 0.1036], ["Ga", 0.6667, 0.8333, 0.1036], ["Ga", 0.5, 0.0, 0.1036], ["Ga", 0.6667, 0.3333, 0.1036], ["Ga", 0.8333, 0.6667, 0.1036], ["Ga", 0.8333, 0.1667, 0.1036], ["N", 0.1667, 0.6667, 0.1163], ["N", 0.3333, 1.0, 0.1163], ["N", 0.1667, 0.1667, 0.1163], ["N", 0.3333, 0.5, 0.1163], ["N", 0.5, 0.8333, 0.1163], ["N", 0.5, 0.3333, 0.1163], ["N", 0.6667, 0.6667, 0.1163], ["N", 0.8333, 1.0, 0.1163], ["N", 0.6667, 0.1667, 0.1163], ["N", 0.8333, 0.5, 0.1163], ["N", 0.0, 0.8333, 0.1163], ["N", 1.0, 0.3333, 0.1163], ["Ga", 0.1667, 0.6667, 0.1553], ["Ga", 0.3333, 1.0, 0.1553], ["Ga", 0.1667, 0.1667, 0.1553], ["Ga", 0.3333, 0.5, 0.1553], ["Ga", 0.5, 0.8333, 0.1553], ["Ga", 0.5, 0.3333, 0.1553], ["Ga", 0.6667, 0.6667, 0.1553], ["Ga", 0.8333, 1.0, 0.1553], ["Ga", 0.6667, 0.1667, 0.1553], ["Ga", 0.8333, 0.5, 0.1553], ["Ga", 0.0, 0.8333, 0.1553], ["Ga", 1.0, 0.3333, 0.1553], ["N", 0.0, 0.5, 0.1681], ["N", 0.1667, 0.8333, 0.1681], ["N", 0.0, 0.0, 0.1681], ["N", 0.1667, 0.3333, 0.1681], ["N", 0.3333, 0.6667, 0.1681], ["N", 0.3333, 0.1667, 0.1681], ["N", 0.5, 0.5, 0.1681], ["N", 0.6667, 0.8333, 0.1681], ["N", 0.5, 0.0, 0.1681], ["N", 0.6667, 0.3333, 0.1681], ["N", 0.8333, 0.6667, 0.1681], ["N", 0.8333, 0.1667, 0.1681], ["Ga", 0.0, 0.5, 0.2071], ["Ga", 0.1667, 0.8333, 0.2071], ["Ga", 0.0, 0.0, 0.2071], ["Ga", 0.1667, 0.3333, 0.2071], ["Ga", 0.3333, 0.6667, 0.2071], ["Ga", 0.3333, 0.1667, 0.2071], ["Ga", 0.5, 0.5, 0.2071], ["Ga", 0.6667, 0.8333, 0.2071], ["Ga", 0.5, 0.0, 0.2071], ["Ga", 0.6667, 0.3333, 0.2071], ["Ga", 0.8333, 0.6667, 0.2071], ["Ga", 0.8333, 0.1667, 0.2071], ["N", 0.1667, 0.6667, 0.2199], ["N", 0.3333, 1.0, 0.2199], ["N", 0.1667, 0.1667, 0.2199], ["N", 0.3333, 0.5, 0.2199], ["N", 0.5, 0.8333, 0.2199], ["N", 0.5, 0.3333, 0.2199], ["N", 0.6667, 0.6667, 0.2199], ["N", 0.8333, 1.0, 0.2199], ["N", 0.6667, 0.1667, 0.2199], ["N", 0.8333, 0.5, 0.2199], ["N", 0.0, 0.8333, 0.2199], ["N", 1.0, 0.3333, 0.2199], ["H", 0.3333, 1.0, 0.2402], ["H", 0.1667, 0.1667, 0.2402], ["H", 0.3333, 0.5, 0.2402], ["H", 0.5, 0.8333, 0.2402], ["H", 0.6667, 0.6667, 0.2402], ["H", 0.6667, 0.1667, 0.2402], ["H", 0.8333, 0.5, 0.2402], ["H", 0.0, 0.8333, 0.2402], ["H", 1.0, 0.3333, 0.2402], ["Ca", 0.1191, 0.4132, 0.6846], ["Ca", 0.7968, 0.7657, 0.761], ["O", 0.2669, 0.3426, 0.8014], ["N", 0.4747, 0.8511, 0.6429], ["O", 0.3967, 0.2717, 0.6496], ["O", 0.6368, 0.3962, 0.9631], ["Ta", 0.2863, 0.752, 0.8771], ["O", 0.639, 0.8071, 0.5966], ["O", 0.3128, 0.6096, 0.8629], ["O", 0.7776, 0.9433, 0.6624], ["O", 0.3307, 0.1374, 0.9608], ["Ca", 0.2115, 0.2346, 0.8939], ["O", 0.827, 0.5296, 0.7173], ["Ca", 0.4962, 0.4192, 0.7915], ["O", 0.6804, 0.2469, 0.6554], ["O", 0.878, 0.1122, 0.9107], ["Ca", 0.0745, 0.34, 0.7806], ["O", 0.0151, 0.0122, 0.6006], ["O", 0.8215, 0.1634, 0.5966], ["O", 0.1665, 0.8474, 0.9613], ["O", 0.6431, 0.2263, 0.8684], ["O", 0.5094, 0.9314, 0.9647], ["Ca", 0.6939, 0.0844, 0.685], ["O", 0.4628, 0.9965, 0.5961], ["O", 0.5685, 0.2588, 0.8185], ["Ca", 0.7885, 0.3832, 0.9379], ["O", 0.7384, 0.0404, 0.8613], ["Ca", 0.0985, 0.0006, 0.9482], ["Ca", 0.5026, 0.1841, 0.6226], ["N", 0.1309, 0.0548, 0.821], ["Ca", 0.9835, 0.0626, 0.7173], ["Ca", 0.816, 0.9938, 0.6184], ["Ca", 0.3328, 0.3546, 0.7326], ["O", 0.9595, 0.3361, 0.8168], ["O", 0.0493, 0.3774, 0.6419], ["Ca", 0.0565, 0.4367, 0.8552], ["O", 0.7417, 0.5487, 0.7827], ["O", 0.8684, 0.6096, 0.9251], ["Ca", 0.5548, 0.064, 0.8379], ["Ca", 0.1716, 0.0786, 0.7716], ["N", 0.2915, 0.9814, 0.6447], ["N", 0.8414, 0.8481, 0.9734], ["O", 0.5462, 0.5005, 0.8357], ["O", 0.9188, 0.775, 0.6693], ["O", 0.7867, 0.4907, 0.842], ["O", 0.0642, 0.5493, 0.7085], ["Ca", 0.128, 0.9191, 0.8613], ["O", 0.906, 0.3577, 0.895], ["O", 0.3533, 0.9204, 0.8576], ["O", 0.5022, 0.9148, 0.7092], ["O", 0.3393, 0.4461, 0.9127], ["Ca", 0.0184, 0.7526, 0.7117], ["O", 0.792, 0.8615, 0.7988], ["Ca", 0.8592, 0.6062, 0.8814], ["Ta", 0.8937, 0.3967, 0.7237], ["Ca", 0.6399, 0.4386, 0.7438], ["Ca", 0.4568, 0.0919, 0.7286], ["O", 0.6755, 0.3569, 0.597], ["O", 0.331, 0.5144, 0.7022], ["Ta", 0.7528, 0.7708, 0.677], ["Ca", 0.838, 0.3312, 0.6219], ["O", 0.3675, 0.2338, 0.5943], ["O", 0.6366, 0.7593, 0.9145], ["O", 0.6311, 0.5843, 0.6914], ["Ca", 0.023, 0.3106, 0.9384], ["Ta", 0.167, 0.5186, 0.6177], ["Ta", 0.3189, 0.8607, 0.62], ["O", 0.5002, 0.5707, 0.9663], ["O", 0.3399, 0.5329, 0.6373], ["O", 0.0194, 0.5057, 0.5956], ["O", 0.6859, 0.2618, 0.7194], ["O", 0.8337, 0.1937, 0.9634], ["O", 0.1006, 0.0071, 0.9039], ["O", 0.2525, 0.9565, 0.6998], ["O", 0.3634, 0.2473, 0.8591], ["O", 0.836, 0.6785, 0.5972], ["Ca", 0.0117, 0.8212, 0.6235], ["O", 0.1807, 0.6784, 0.6397], ["Ca", 0.7109, 0.9902, 0.9435], ["Ta", 0.2298, 0.2367, 0.8329], ["O", 0.1361, 0.1319, 0.6772], ["Ca", 0.3997, 0.9965, 0.9381], ["Ca", 0.8056, 0.3972, 0.8018], ["O", 0.1154, 0.2168, 0.7486], ["Ca", 0.0882, 0.6788, 0.9312], ["N", 0.3409, 0.6899, 0.5975], ["Ca", 0.6539, 0.3798, 0.6847], ["Ca", 0.2038, 0.2205, 0.6198], ["Ca", 0.4915, 0.5675, 0.8788], ["Ca", 0.4345, 0.4713, 0.6697], ["O", 0.1742, 0.2855, 0.9623], ["O", 0.0194, 0.495, 0.9592], ["O", 0.1052, 0.251, 0.8567], ["Ca", 0.5123, 0.7001, 0.7224], ["O", 0.7643, 0.8405, 0.7124], ["O", 0.5204, 0.5523, 0.7516], ["Ta", 0.7604, 0.1701, 0.8894], ["O", 0.6323, 0.1156, 0.9176], ["Ta", 0.2908, 0.1095, 0.6753], ["Ta", 0.49, 0.7177, 0.6237], ["Ca", 0.6361, 0.5243, 0.6106], ["Ca", 0.7671, 0.677, 0.8221], ["Ca", 0.3251, 0.81, 0.6816], ["O", 0.1712, 0.8304, 0.5949], ["O", 0.8857, 0.8176, 0.8581], ["Ca", 0.4054, 0.3575, 0.9478], ["O", 0.6175, 0.4569, 0.8861], ["N", 0.0967, 0.6817, 0.8758], ["Ca", 0.8478, 0.912, 0.8935], ["O", 0.9192, 0.3934, 0.76], ["O", 0.4241, 0.2456, 0.7004], ["O", 0.016, 0.9004, 0.7428], ["O", 0.1825, 0.379, 0.5947], ["O", 0.3252, 0.7812, 0.9148], ["Ca", 0.4245, 0.6617, 0.9347], ["Ta", 0.5957, 0.3693, 0.8518], ["Ca", 0.7137, 0.6482, 0.9439], ["O", 0.4165, 0.2328, 0.7582], ["O", 0.6213, 0.666, 0.6435], ["O", 0.9187, 0.2538, 0.7054], ["Ca", 0.8933, 0.0118, 0.8302]]}, "structure_after_r2scan": {"lattice_angstrom": [[9.567, 5.524, 0.0], [-9.567, 5.524, 0.0], [0.0, 0.0, 50.156]], "sites_fractional": [["Ga", 0.0014, 0.5013, 0.5591], ["Ga", 0.1687, 0.8353, 0.5581], ["Ga", 0.003, 0.0015, 0.5628], ["Ga", 0.1652, 0.3375, 0.5593], ["Ga", 0.3342, 0.6722, 0.5602], ["Ga", 0.3356, 0.1732, 0.5599], ["Ga", 0.4966, 0.4978, 0.55], ["Ga", 0.6612, 0.8297, 0.5598], ["Ga", 0.4978, 0.0033, 0.5601], ["Ga", 0.6705, 0.3369, 0.5608], ["Ga", 0.8433, 0.672, 0.5603], ["Ga", 0.8312, 0.1654, 0.5609], ["N", 0.1676, 0.6672, 0.546], ["N", 0.3334, 0.0053, 0.5464], ["N", 0.1649, 0.1695, 0.5475], ["N", 0.3326, 0.5044, 0.5458], ["N", 0.5004, 0.8373, 0.5467], ["N", 0.505, 0.3351, 0.5452], ["N", 0.6687, 0.6661, 0.5469], ["N", 0.8325, 0.9961, 0.5484], ["N", 0.6655, 0.1685, 0.5473], ["N", 0.836, 0.5029, 0.5468], ["N", 0.0031, 0.8389, 0.5468], ["N", 0.9971, 0.3322, 0.5465], ["Ga", 0.1664, 0.6665, 0.5076], ["Ga", 0.3336, 0.0007, 0.5078], ["Ga", 0.1656, 0.1661, 0.5085], ["Ga", 0.3303, 0.5006, 0.5066], ["Ga", 0.5, 0.8344, 0.508], ["Ga", 0.5009, 0.3306, 0.5065], ["Ga", 0.67, 0.6693, 0.5071], ["Ga", 0.8344, 0.0002, 0.5089], ["Ga", 0.6666, 0.1667, 0.5084], ["Ga", 0.8337, 0.5002, 0.5081], ["Ga", 0.0008, 0.8351, 0.5081], ["Ga", 0.9988, 0.3328, 0.508], ["N", 0.0, 0.5, 0.4949], ["N", 0.1667, 0.8333, 0.4949], ["N", 0.0, 0.0, 0.4949], ["N", 0.1667, 0.3333, 0.4949], ["N", 0.3333, 0.6667, 0.4949], ["N", 0.3333, 0.1667, 0.4949], ["N", 0.5, 0.5, 0.4949], ["N", 0.6667, 0.8333, 0.4949], ["N", 0.5, 0.0, 0.4949], ["N", 0.6667, 0.3333, 0.4949], ["N", 0.8333, 0.6667, 0.4949], ["N", 0.8333, 0.1667, 0.4949], ["Ga", 0.0, 0.5, 0.4558], ["Ga", 0.1667, 0.8333, 0.4558], ["Ga", 0.0, 0.0, 0.4558], ["Ga", 0.1667, 0.3333, 0.4558], ["Ga", 0.3333, 0.6667, 0.4558], ["Ga", 0.3333, 0.1667, 0.4558], ["Ga", 0.5, 0.5, 0.4558], ["Ga", 0.6667, 0.8333, 0.4558], ["Ga", 0.5, 0.0, 0.4558], ["Ga", 0.6667, 0.3333, 0.4558], ["Ga", 0.8333, 0.6667, 0.4558], ["Ga", 0.8333, 0.1667, 0.4558], ["N", 0.1667, 0.6667, 0.4431], ["N", 0.3333, 1.0, 0.4431], ["N", 0.1667, 0.1667, 0.4431], ["N", 0.3333, 0.5, 0.4431], ["N", 0.5, 0.8333, 0.4431], ["N", 0.5, 0.3333, 0.4431], ["N", 0.6667, 0.6667, 0.4431], ["N", 0.8333, 1.0, 0.4431], ["N", 0.6667, 0.1667, 0.4431], ["N", 0.8333, 0.5, 0.4431], ["N", 0.0, 0.8333, 0.4431], ["N", 1.0, 0.3333, 0.4431], ["Ga", 0.1667, 0.6667, 0.4041], ["Ga", 0.3333, 1.0, 0.4041], ["Ga", 0.1667, 0.1667, 0.4041], ["Ga", 0.3333, 0.5, 0.4041], ["Ga", 0.5, 0.8333, 0.4041], ["Ga", 0.5, 0.3333, 0.4041], ["Ga", 0.6667, 0.6667, 0.4041], ["Ga", 0.8333, 1.0, 0.4041], ["Ga", 0.6667, 0.1667, 0.4041], ["Ga", 0.8333, 0.5, 0.4041], ["Ga", 0.0, 0.8333, 0.4041], ["Ga", 1.0, 0.3333, 0.4041], ["N", 0.0, 0.5, 0.3913], ["N", 0.1667, 0.8333, 0.3913], ["N", 0.0, 0.0, 0.3913], ["N", 0.1667, 0.3333, 0.3913], ["N", 0.3333, 0.6667, 0.3913], ["N", 0.3333, 0.1667, 0.3913], ["N", 0.5, 0.5, 0.3913], ["N", 0.6667, 0.8333, 0.3913], ["N", 0.5, 0.0, 0.3913], ["N", 0.6667, 0.3333, 0.3913], ["N", 0.8333, 0.6667, 0.3913], ["N", 0.8333, 0.1667, 0.3913], ["Ga", 0.0, 0.5, 0.3523], ["Ga", 0.1667, 0.8333, 0.3523], ["Ga", 0.0, 0.0, 0.3523], ["Ga", 0.1667, 0.3333, 0.3523], ["Ga", 0.3333, 0.6667, 0.3523], ["Ga", 0.3333, 0.1667, 0.3523], ["Ga", 0.5, 0.5, 0.3523], ["Ga", 0.6667, 0.8333, 0.3523], ["Ga", 0.5, 0.0, 0.3523], ["Ga", 0.6667, 0.3333, 0.3523], ["Ga", 0.8333, 0.6667, 0.3523], ["Ga", 0.8333, 0.1667, 0.3523], ["N", 0.1667, 0.6667, 0.3395], ["N", 0.3333, 1.0, 0.3395], ["N", 0.1667, 0.1667, 0.3395], ["N", 0.3333, 0.5, 0.3395], ["N", 0.5, 0.8333, 0.3395], ["N", 0.5, 0.3333, 0.3395], ["N", 0.6667, 0.6667, 0.3395], ["N", 0.8333, 1.0, 0.3395], ["N", 0.6667, 0.1667, 0.3395], ["N", 0.8333, 0.5, 0.3395], ["N", 0.0, 0.8333, 0.3395], ["N", 1.0, 0.3333, 0.3395], ["H", 0.3333, 1.0, 0.3192], ["H", 0.1667, 0.1667, 0.3192], ["H", 0.3333, 0.5, 0.3192], ["H", 0.5, 0.8333, 0.3192], ["H", 0.6667, 0.6667, 0.3192], ["H", 0.6667, 0.1667, 0.3192], ["H", 0.8333, 0.5, 0.3192], ["H", 0.0, 0.8333, 0.3192], ["H", 1.0, 0.3333, 0.3192], ["Ga", 0.0017, 0.4961, 0.9959], ["Ga", 0.1712, 0.8327, 0.9981], ["Ga", 0.9777, 0.9819, 0.0019], ["Ga", 0.1629, 0.3214, 0.9984], ["Ga", 0.3373, 0.6649, 0.0067], ["Ga", 0.3273, 0.1524, 0.9981], ["Ga", 0.4994, 0.5077, 0.001], ["Ga", 0.6853, 0.83, 0.0007], ["Ga", 0.5064, 0.9916, 0.9995], ["Ga", 0.658, 0.3424, 0.9974], ["Ga", 0.8399, 0.6837, 0.0008], ["Ga", 0.8316, 0.1739, 0.9996], ["N", 0.1674, 0.6642, 0.0113], ["N", 0.3389, 0.9939, 0.0121], ["N", 0.158, 0.1514, 0.0116], ["N", 0.326, 0.4923, 0.0135], ["N", 0.5103, 0.8267, 0.0137], ["N", 0.4874, 0.3307, 0.0118], ["N", 0.6675, 0.6611, 0.0153], ["N", 0.8286, 0.008, 0.0147], ["N", 0.6623, 0.173, 0.0114], ["N", 0.8368, 0.5061, 0.0099], ["N", 0.0105, 0.834, 0.0145], ["N", 0.0032, 0.3352, 0.0121], ["Ga", 0.164, 0.6662, 0.0514], ["Ga", 0.3339, 0.9994, 0.051], ["Ga", 0.1658, 0.1644, 0.0509], ["Ga", 0.332, 0.4969, 0.0524], ["Ga", 0.5032, 0.8345, 0.0525], ["Ga", 0.4982, 0.3322, 0.0509], ["Ga", 0.6667, 0.666, 0.053], ["Ga", 0.8328, 0.0019, 0.0527], ["Ga", 0.6662, 0.1682, 0.0507], ["Ga", 0.8339, 0.5007, 0.0501], ["Ga", 0.0017, 0.8334, 0.0525], ["Ga", 0.0008, 0.3338, 0.0509], ["N", 0.0, 0.5, 0.0645], ["N", 0.1667, 0.8333, 0.0645], ["N", 0.0, 0.0, 0.0645], ["N", 0.1667, 0.3333, 0.0645], ["N", 0.3333, 0.6667, 0.0645], ["N", 0.3333, 0.1667, 0.0645], ["N", 0.5, 0.5, 0.0645], ["N", 0.6667, 0.8333, 0.0645], ["N", 0.5, 0.0, 0.0645], ["N", 0.6667, 0.3333, 0.0645], ["N", 0.8333, 0.6667, 0.0645], ["N", 0.8333, 0.1667, 0.0645], ["Ga", 0.0, 0.5, 0.1036], ["Ga", 0.1667, 0.8333, 0.1036], ["Ga", 0.0, 0.0, 0.1036], ["Ga", 0.1667, 0.3333, 0.1036], ["Ga", 0.3333, 0.6667, 0.1036], ["Ga", 0.3333, 0.1667, 0.1036], ["Ga", 0.5, 0.5, 0.1036], ["Ga", 0.6667, 0.8333, 0.1036], ["Ga", 0.5, 0.0, 0.1036], ["Ga", 0.6667, 0.3333, 0.1036], ["Ga", 0.8333, 0.6667, 0.1036], ["Ga", 0.8333, 0.1667, 0.1036], ["N", 0.1667, 0.6667, 0.1163], ["N", 0.3333, 1.0, 0.1163], ["N", 0.1667, 0.1667, 0.1163], ["N", 0.3333, 0.5, 0.1163], ["N", 0.5, 0.8333, 0.1163], ["N", 0.5, 0.3333, 0.1163], ["N", 0.6667, 0.6667, 0.1163], ["N", 0.8333, 1.0, 0.1163], ["N", 0.6667, 0.1667, 0.1163], ["N", 0.8333, 0.5, 0.1163], ["N", 0.0, 0.8333, 0.1163], ["N", 1.0, 0.3333, 0.1163], ["Ga", 0.1667, 0.6667, 0.1553], ["Ga", 0.3333, 1.0, 0.1553], ["Ga", 0.1667, 0.1667, 0.1553], ["Ga", 0.3333, 0.5, 0.1553], ["Ga", 0.5, 0.8333, 0.1553], ["Ga", 0.5, 0.3333, 0.1553], ["Ga", 0.6667, 0.6667, 0.1553], ["Ga", 0.8333, 1.0, 0.1553], ["Ga", 0.6667, 0.1667, 0.1553], ["Ga", 0.8333, 0.5, 0.1553], ["Ga", 0.0, 0.8333, 0.1553], ["Ga", 1.0, 0.3333, 0.1553], ["N", 0.0, 0.5, 0.1681], ["N", 0.1667, 0.8333, 0.1681], ["N", 0.0, 0.0, 0.1681], ["N", 0.1667, 0.3333, 0.1681], ["N", 0.3333, 0.6667, 0.1681], ["N", 0.3333, 0.1667, 0.1681], ["N", 0.5, 0.5, 0.1681], ["N", 0.6667, 0.8333, 0.1681], ["N", 0.5, 0.0, 0.1681], ["N", 0.6667, 0.3333, 0.1681], ["N", 0.8333, 0.6667, 0.1681], ["N", 0.8333, 0.1667, 0.1681], ["Ga", 0.0, 0.5, 0.2071], ["Ga", 0.1667, 0.8333, 0.2071], ["Ga", 0.0, 0.0, 0.2071], ["Ga", 0.1667, 0.3333, 0.2071], ["Ga", 0.3333, 0.6667, 0.2071], ["Ga", 0.3333, 0.1667, 0.2071], ["Ga", 0.5, 0.5, 0.2071], ["Ga", 0.6667, 0.8333, 0.2071], ["Ga", 0.5, 0.0, 0.2071], ["Ga", 0.6667, 0.3333, 0.2071], ["Ga", 0.8333, 0.6667, 0.2071], ["Ga", 0.8333, 0.1667, 0.2071], ["N", 0.1667, 0.6667, 0.2199], ["N", 0.3333, 1.0, 0.2199], ["N", 0.1667, 0.1667, 0.2199], ["N", 0.3333, 0.5, 0.2199], ["N", 0.5, 0.8333, 0.2199], ["N", 0.5, 0.3333, 0.2199], ["N", 0.6667, 0.6667, 0.2199], ["N", 0.8333, 1.0, 0.2199], ["N", 0.6667, 0.1667, 0.2199], ["N", 0.8333, 0.5, 0.2199], ["N", 0.0, 0.8333, 0.2199], ["N", 1.0, 0.3333, 0.2199], ["H", 0.3333, 1.0, 0.2402], ["H", 0.1667, 0.1667, 0.2402], ["H", 0.3333, 0.5, 0.2402], ["H", 0.5, 0.8333, 0.2402], ["H", 0.6667, 0.6667, 0.2402], ["H", 0.6667, 0.1667, 0.2402], ["H", 0.8333, 0.5, 0.2402], ["H", 0.0, 0.8333, 0.2402], ["H", 1.0, 0.3333, 0.2402], ["Ca", 0.1075, 0.3664, 0.6849], ["Ca", 0.7842, 0.7283, 0.7598], ["O", 0.2651, 0.326, 0.8018], ["N", 0.4722, 0.8449, 0.6429], ["O", 0.3712, 0.2486, 0.65], ["O", 0.6357, 0.3882, 0.9628], ["Ta", 0.2854, 0.7354, 0.8774], ["O", 0.634, 0.79, 0.5964], ["O", 0.3157, 0.5934, 0.8647], ["O", 0.7714, 0.9215, 0.6617], ["O", 0.3206, 0.126, 0.961], ["Ca", 0.2271, 0.2165, 0.8934], ["O", 0.8181, 0.4972, 0.7173], ["Ca", 0.4894, 0.3932, 0.7908], ["O", 0.6689, 0.2258, 0.6548], ["O", 0.8707, 0.0905, 0.9116], ["Ca", 0.0724, 0.316, 0.7801], ["O", 0.012, 0.0053, 0.6002], ["O", 0.8172, 0.1523, 0.5967], ["O", 0.1618, 0.8344, 0.9614], ["O", 0.6409, 0.2019, 0.8678], ["O", 0.5077, 0.932, 0.9654], ["Ca", 0.6776, 0.0522, 0.6835], ["O", 0.4632, 0.9951, 0.5964], ["O", 0.5697, 0.2334, 0.8181], ["Ca", 0.7818, 0.372, 0.9363], ["O", 0.7398, 0.0184, 0.8618], ["Ca", 0.0888, 0.9791, 0.9471], ["Ca", 0.4933, 0.1803, 0.6225], ["N", 0.1205, 0.0338, 0.821], ["Ca", 0.9683, 0.0326, 0.7184], ["Ca", 0.81, 0.9798, 0.6179], ["Ca", 0.3243, 0.3177, 0.7321], ["O", 0.9661, 0.322, 0.8168], ["O", 0.041, 0.367, 0.6423], ["Ca", 0.0581, 0.418, 0.8555], ["O", 0.7364, 0.5179, 0.7825], ["O", 0.8656, 0.5994, 0.9243], ["Ca", 0.5534, 0.0397, 0.8375], ["Ca", 0.1593, 0.0418, 0.7715], ["N", 0.2827, 0.9699, 0.6441], ["N", 0.84, 0.8422, 0.9736], ["O", 0.546, 0.4772, 0.8352], ["O", 0.9134, 0.7536, 0.6691], ["O", 0.7865, 0.467, 0.8415], ["O", 0.0527, 0.5074, 0.7079], ["Ca", 0.125, 0.8984, 0.8605], ["O", 0.901, 0.3378, 0.8957], ["O", 0.3504, 0.8993, 0.8567], ["O", 0.4887, 0.8809, 0.7085], ["O", 0.3512, 0.4276, 0.912], ["Ca", 0.0079, 0.7224, 0.7112], ["O", 0.7846, 0.8276, 0.7976], ["Ca", 0.8572, 0.5879, 0.8805], ["Ta", 0.8824, 0.3603, 0.7231], ["Ca", 0.6335, 0.3987, 0.7447], ["Ca", 0.4452, 0.0581, 0.7276], ["O", 0.6718, 0.3548, 0.5973], ["O", 0.3212, 0.4768, 0.7025], ["Ta", 0.7469, 0.7493, 0.6762], ["Ca", 0.8279, 0.3174, 0.622], ["O", 0.3618, 0.2275, 0.5941], ["O", 0.6338, 0.7393, 0.9131], ["O", 0.6249, 0.561, 0.6897], ["Ca", 0.0161, 0.2967, 0.9381], ["Ta", 0.1582, 0.5102, 0.6185], ["Ta", 0.318, 0.8566, 0.6196], ["O", 0.5011, 0.5672, 0.9663], ["O", 0.3299, 0.5314, 0.6393], ["O", 0.0118, 0.4962, 0.5959], ["O", 0.6738, 0.2288, 0.7185], ["O", 0.8312, 0.1795, 0.9635], ["O", 0.102, 0.9871, 0.9031], ["O", 0.241, 0.9289, 0.6989], ["O", 0.363, 0.2201, 0.8572], ["O", 0.8455, 0.6817, 0.5965], ["Ca", 0.0158, 0.8156, 0.6241], ["O", 0.1729, 0.6729, 0.6387], ["Ca", 0.7045, 0.9761, 0.9438], ["Ta", 0.2257, 0.2158, 0.8326], ["O", 0.123, 0.1101, 0.6809], ["Ca", 0.3941, 0.984, 0.9378], ["Ca", 0.8053, 0.371, 0.8015], ["O", 0.1075, 0.1852, 0.7493], ["Ca", 0.0846, 0.6663, 0.9309], ["N", 0.3362, 0.681, 0.5977], ["Ca", 0.6462, 0.356, 0.6849], ["Ca", 0.1948, 0.2088, 0.6187], ["Ca", 0.498, 0.5505, 0.8778], ["Ca", 0.4276, 0.4545, 0.6682], ["O", 0.1811, 0.3008, 0.9627], ["O", 0.0097, 0.4832, 0.9591], ["O", 0.1136, 0.2388, 0.8583], ["Ca", 0.5029, 0.6644, 0.7215], ["O", 0.7538, 0.8125, 0.7119], ["O", 0.5166, 0.5178, 0.7507], ["Ta", 0.7575, 0.1495, 0.8896], ["O", 0.6265, 0.0973, 0.9171], ["Ta", 0.2766, 0.0869, 0.6758], ["Ta", 0.4829, 0.7083, 0.6239], ["Ca", 0.644, 0.5345, 0.6084], ["Ca", 0.7658, 0.6486, 0.8209], ["Ca", 0.3129, 0.7824, 0.6806], ["O", 0.1712, 0.8258, 0.5944], ["O", 0.8797, 0.7921, 0.8575], ["Ca", 0.4046, 0.3486, 0.9489], ["O", 0.6156, 0.4294, 0.8856], ["N", 0.0956, 0.6628, 0.8762], ["Ca", 0.8411, 0.8959, 0.8918], ["O", 0.9071, 0.3563, 0.7594], ["O", 0.4174, 0.2154, 0.7002], ["O", 0.0051, 0.8655, 0.7429], ["O", 0.1807, 0.3751, 0.5951], ["O", 0.3226, 0.7667, 0.9152], ["Ca", 0.4191, 0.6383, 0.9322], ["Ta", 0.5949, 0.3447, 0.851], ["Ca", 0.7123, 0.6386, 0.9436], ["O", 0.4072, 0.1978, 0.7584], ["O", 0.612, 0.6508, 0.643], ["O", 0.9032, 0.214, 0.7053], ["Ca", 0.8843, 0.9779, 0.8288]]}, "definitions": "The barrier for holes is the channel's valence edge less the insulator's, and that for electrons is the insulator's conduction edge less the channel's. By our own rule, the glass's valence edge passes over one filled level for every 20 anions, which in oxides usually puts it 0.2 to 0.7 eV under the highest, and with nitrogen can put it further. Its conduction edge passes over up to as many empty levels that are spread over fewer than ten atoms.", "run_times": ["r²SCAN and HSE06 on the channel's crystal (4 atoms): 11 s on 16 vCPUs (Intel Xeon).", "melt, quench and vibrations of the glass with PET-MAD, 6 runs (112 atoms): 2,282 to 2,369 s each on 4 vCPUs (AMD EPYC).", "r²SCAN relaxation of the glass in the DFT code, 6 runs (112 atoms): 209 to 995 s each on 16 vCPUs (AMD EPYC, Intel Xeon).", "levels of the glass in the DFT code, once with HSE06 and twice with dielectric-dependent PBE0, 6 runs (112 atoms): 305 to 668 s each on 16 vCPUs (AMD EPYC, Intel Xeon).", "melt and quench of the insulator on the channel with PET-MAD, 10 runs (289 atoms): 1,284 to 3,739 s each on 16 vCPUs (AMD EPYC).", "r²SCAN relaxation of the stack in the DFT code, 10 runs (379 atoms): 475 to 1,218 s each on 16 vCPUs (AMD EPYC, Intel Xeon)."]}